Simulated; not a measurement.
{"formula": "Ba2InF7", "space_group": "P2_1/c", "property": "spin–orbit splittings at the band edges", "method": {"name": "r²SCAN with spin–orbit coupling", "program": "dft", "known_error": "In our tests on 11 semiconductors with no atom heavier than tellurium, r²SCAN's split-off energies were typically 5% under the measured ones (in Carrier and Wei, arXiv:cond-mat/0403409), while its gaps are usually too narrow, and its spin splittings have had only one test against measurement (Sakano et al., arXiv:1205.3005)."}, "notes": ["The bands, and so the gap, were made self-consistent with spin–orbit coupling, with no atom moved.", "The crystal has an inversion, which with time reversal keeps every level twofold, so no band's spins are split.", "Coordinates of k are in the reciprocal axes of the conventional cell.", "The remaining notes are on the crystal's structure and ground state.", "The gap of a halide in r²SCAN is typically 25 to 35% too narrow, by our tests."], "values": {"r²SCAN_gap_without_the_coupling_eV": 6.08, "r²SCAN_gap_with_the_coupling_eV": 6.08, "valence_top_at": "zone-boundary point k = (0.5, 0.5, −0.5)", "conduction_bottom_at": "Γ", "valence_spin_splitting_meV": 0, "valence_spin_splitting_coefficient_α_eV_Å": 0, "conduction_spin_splitting_meV": 0, "conduction_spin_splitting_coefficient_α_eV_Å": 0}, "structure": {"cell": {"a": 5.736, "b": 12.905, "c": 8.69, "beta": 90.37}, "sites": [["Ba", "4e", 0.239, 0.2188, 0.4478], ["Ba", "4e", 0.241, 0.5614, 0.322], ["In", "4e", 0.2777, 0.6245, 0.7838], ["F", "4e", 0.0228, 0.6055, 0.5981], ["F", "4e", 0.0241, 0.7511, 0.8025], ["F", "4e", 0.1973, 0.6329, 0.02], ["F", "4e", 0.2132, 0.0376, 0.2796], ["F", "4e", 0.3931, 0.0737, 0.6279], ["F", "4e", 0.4837, 0.7357, 0.2971], ["F", "4e", 0.4861, 0.6067, 0.5797]], "relaxed_in": "r²SCAN", "starting_structure": "a calculated one from the Open Quantum Materials Database"}, "ground_state": {"method": "r²SCAN", "program": "dft", "energy_above_hull_meV_per_atom": 4, "magnetic_order": "none"}, "notes_on_the_results": {"notes": ["Without the coupling, neither edge is a threefold level that lies clear of the other bands, so no split-off energy is given."]}, "run_times": {"this_property": ["r²SCAN+SOC single point with band energies (40 atoms, 16 k-points, with a search for the band edges over many further k-points): 26 s on 16 vCPUs (AMD EPYC)."]}}